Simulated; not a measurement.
{"formula": "C4H14O8P2Zn", "space_group": "C2/c", "property": "effective masses", "method": {"name": "r²SCAN+rVV10 without spin–orbit coupling or phonons, as the bare bands' conductivity masses, averaged over each edge's carriers at 300 K", "program": "The DFT code and BoltzTraP2 26.3.1", "known_error": "In our tests against HSE06 with spin–orbit coupling, r²SCAN's mean masses were 8% off for the electrons of 12 semiconductors and 13% off for the holes of nine, which were mostly too light."}, "notes": ["A carrier's mass is the harmonic mean over directions.", "The distance to the next band is the least at one k-point, among the states within 0.1 eV of the edge.", "Coordinates of k are in the reciprocal axes of the conventional cell.", "The remaining notes are on the crystal's structure and ground state.", "The gap in r²SCAN+rVV10 is typically 20 to 30% too narrow, by our tests."], "caution": "The crystal's structure or ground state is in some doubt; see the notes after the results.", "structure": {"cell": {"a": 18.285, "b": 7.991, "c": 8.273, "beta": 116.03}, "sites": [["Zn", "4e", 0, 0.0588, 0.25], ["H", "8f", 0.0506, 0.3085, 0.0421], ["H", "8f", 0.1005, 0.3772, 0.9416], ["H", "8f", 0.1056, 0.4726, 0.6574], ["H", "8f", 0.1596, 0.2659, 0.3744], ["H", "8f", 0.1936, 0.0212, 0.5882], ["H", "8f", 0.2149, 0.3995, 0.5565], ["H", "8f", 0.2467, 0.1581, 0.7706], ["C", "8f", 0.1968, 0.1504, 0.6348], ["C", "8f", 0.2111, 0.2708, 0.5079], ["P", "8f", 0.1043, 0.1914, 0.6513], ["O", "8f", 0.0326, 0.198, 0.4634], ["O", "8f", 0.0945, 0.0671, 0.7785], ["O", "8f", 0.099, 0.3729, 0.0582], ["O", "8f", 0.112, 0.3695, 0.7392]], "relaxed_in": "r²SCAN+rVV10", "starting_structure": "a measured one from the Crystallography Open Database"}, "values": {"electron_mass_mₑ": 1.1, "electron_masses_by_direction_mₑ": {"at 3° from the normal to the ab plane": 0.84, "along b": 0.89, "at 3° from a": 2.1}, "electron_density_of_states_mass_mₑ": 1.2, "effective_density_of_conduction_states_at_300_K_per_cm3": 3.2e+19, "conduction_bottom_at": "Γ", "distance_to_the_next_conduction_band_eV": 1.12, "hole_mass_mₑ": 1.8, "hole_masses_by_direction_mₑ": {"at 19° from a": 0.63, "at 19° from the normal to the ab plane": 30, "along b": 48}, "hole_density_of_states_mass_mₑ": 9.7, "effective_density_of_valence_states_at_300_K_per_cm3": 7.5e+20, "valence_top_at": "near k = (0.61, 0, −0.31)", "distance_to_the_next_valence_band_eV": 0.03}, "ground_state": {"method": "r²SCAN+rVV10", "program": "dft", "energy_above_hull_meV_per_atom": 42, "magnetic_order": "none"}, "notes_on_the_results": {"notes": ["The remaining notes are on the crystal's structure and ground state.", "Its volume ends 6% smaller than in the measured structure from which it began."]}, "run_times": {"this_property": ["r²SCAN+rVV10 single point with band energies, 7 runs (58 atoms, 16 k-points): from 7 s (bands at 1 k-point) to 74 s (bands at 320 k-points) on 16 vCPUs (AMD EPYC), summing to 5.5 min.", "BoltzTraP2, band interpolation and Boltzmann transport (58 atoms, 6 bands, 754 irreducible k-points): 20 s on 4 vCPUs (AMD EPYC).", "Together these used 89 vCPU-minutes."]}}